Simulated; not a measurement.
{"formula": "Ba2GaGeTe5", "space_group": "Cmc2_1", "property": "relaxed structure and formation energy", "method": {"name": "r²SCAN+rVV10", "program": "dft"}, "notes": ["A learned potential took the relaxation's first steps, and DFT finished it. No distortion of lower symmetry was looked for, except any that an order of spins or orbitals brings, so the crystal may be unstable against one.", "The values with spin–orbit coupling rest on a further run, with no atom moved. All the others leave it out.", "The hull is built from a list of measured and predicted phases of these elements, in the same method. Most of those were relaxed by a learned potential and then loosely by DFT, which in a few left the potential's cell as it was.", "The states at the Fermi level are averaged over about 0.1 eV.", "A label such as Ba1 counts that element's sites, in the structure's order.", "The formation energy is relative to bcc Ba, α-Ga, diamond Ge and trigonal Te.", "Our list of phases has no other structure of this formula, so none was compared."], "values": {"formation_energy_eV_per_atom": -1.03, "energy_above_hull_meV_per_atom": 81, "cohesive_energy_eV_per_atom": 3.7, "band_gap_eV": 0.0, "states_at_fermi_level_per_eV_per_atom": 0.36, "unenhanced_sommerfeld_coefficient_mJ_per_K2_per_mol_of_atoms": 0.85, "density_g_per_cm3": 5.72, "volume_Å3_per_atom": 34.01, "magnetic_order": "none", "formation_energy_with_spin_orbit_eV_per_atom": -1.029, "band_gap_with_spin_orbit_eV": 0.0, "states_at_fermi_level_with_spin_orbit_per_eV_per_atom": 0.38, "dimensions_of_bonding": 3, "is_polar": true, "nearest_neighbours_Å": {"Ga–Te": 2.6, "Ge–Te": 2.66, "Ba–Te": 3.43}, "neighbours": {"Ba1 and Ba2": "8 Te at 3.43 to 3.90 Å", "Ga": "4 Te (1 at 2.60, 2 at 2.69 and 1 at 2.70 Å) [GaTe₄ tetrahedron, angles 103 to 112°]", "Ge": "5 Te (1 at 2.66, 2 at 2.90 and 2 at 3.06 Å) [GeTe₅ square pyramid]", "Te1": "2 Ga at 2.69 Å (112° apart) and 2 Ba at 3.64 and 3.77 Å", "Te2": "2 Ge at 2.90 Å (100° apart) and 3 Ba (1 at 3.45 and 2 at 3.50 Å)", "Te3": "1 Ga at 2.70 Å, 2 Ge at 3.06 Å and 3 Ba (2 at 3.75 and 1 at 3.90 Å)", "Te4": "1 Ge at 2.66 Å and 4 Ba at 3.45 Å", "Te5": "1 Ga at 2.60 Å and 4 Ba (2 at 3.43 and 2 at 3.45 Å)"}, "lowest_mixture_of_other_formulas": [{"formula": "Ba2Ge2Te5", "space_group": "Pna2_1", "share_of_atoms": 0.5, "formation_energy_eV_per_atom": -1.027, "structure_is_from": "the Materials Project"}, {"formula": "BaGa2Te4", "space_group": "P4/nbm", "share_of_atoms": 0.389, "formation_energy_eV_per_atom": -0.932, "structure_is_by_analogy": true}, {"formula": "BaTe", "space_group": "Fm-3m", "share_of_atoms": 0.111, "formation_energy_eV_per_atom": -2.114, "structure_is_from": "the Materials Project"}], "energy_above_that_mixture_meV_per_atom": 81}, "structure": {"cell": {"a": 4.447, "b": 20.724, "c": 13.288}, "sites": [["Ba", "4a", 0, 0.1119, 0], ["Ba", "4a", 0, 0.1247, 0.3862], ["Ga", "4a", 0, 0.4286, 0.2411], ["Ge", "4a", 0, 0.2265, 0.6619], ["Te", "4a", 0, 0.0487, 0.6332], ["Te", "4a", 0, 0.278, 0.0221], ["Te", "4a", 0, 0.3066, 0.3114], ["Te", "4a", 0, 0.3537, 0.691], ["Te", "4a", 0, 0.498, 0.4043]], "relaxed_in": "r²SCAN+rVV10", "before_relaxation": {"source": "a calculated one from the Alexandria database", "space_group": "Cmc2_1", "cell": {"a": 4.51, "b": 21.096, "c": 13.4}, "sites": [["Ba", "4a", 0, 0.1123, 0], ["Ba", "4a", 0, 0.1233, 0.3844], ["Ga", "4a", 0, 0.4286, 0.2381], ["Ge", "4a", 0, 0.2261, 0.6595], ["Te", "4a", 0, 0.0488, 0.6296], ["Te", "4a", 0, 0.2774, 0.0188], ["Te", "4a", 0, 0.3071, 0.3073], ["Te", "4a", 0, 0.3528, 0.6901], ["Te", "4a", 0, 0.497, 0.4032]]}}, "notes_on_the_results": {"notes": ["Through its 8 Te, Ba1 shares faces with 3 Ba, edges with 3 Ba, 2 Ga and 3 Ge, and corners with 4 Ba, 2 Ga and 2 Ge. Through its 8 Te, Ba2 shares faces with 3 Ba, edges with 3 Ba and 3 Ge, and corners with 4 Ba, 5 Ga and 2 Ge. Through its 4 Te, Ga shares edges with 2 Ba, and corners with 7 Ba, 2 Ga (Ga–Te–Ga 112°) and 2 Ge. Through its 5 Te, Ge shares edges with 6 Ba and 2 Ge, and corners with 4 Ba and 2 Ga.", "No moments survive from a start with parallel spins. The first, coarse run had moments, which died in the relaxation."], "on_the_method": {"known_error": "On compounds with a large volume per atom in our tests, it missed measured formation enthalpies by 0.06 eV per atom and volumes by 1.7% on average. Its competing phases and elements may have used any of our builds. Put on one zero, their energies agreed within 0.13 meV per atom in nine of ten, but about one magnetic run in fifty ended in another state."}}, "run_times": {"relaxation_and_ground_state": ["The learned potential PET-MAD, first guess at the structure, which DFT may not use (18 atoms): 7 s on 4 vCPUs (AMD EPYC).", "r²SCAN+rVV10 single point (18 atoms, 20 k-points, spin-polarised): 74 s on 4 vCPUs (Intel Xeon).", "r²SCAN+rVV10 single point, 3 runs (18 atoms): from 10 s (81 k-points, light settings) to 33 s (160 k-points) on 16 vCPUs (Intel Xeon), summing to 69 s.", "r²SCAN+rVV10 relaxation, 2 runs (18 atoms, 81 k-points, spin-polarised, 11 steps): 2.6 to 2.7 min each on 16 vCPUs (Intel Xeon).", "r²SCAN+rVV10 single point with band energies (18 atoms, 80 k-points, bands at 98 k-points): 75 s on 16 vCPUs (Intel Xeon).", "r²SCAN+rVV10 single point with density of states (18 atoms, 60 k-points, 480-point k-mesh for the density of states): 32 s on 16 vCPUs (Intel Xeon).", "r²SCAN+rVV10+SOC single point with density of states (18 atoms, 60 k-points, 480-point k-mesh for the density of states): 1.8 min on 16 vCPUs (AMD EPYC).", "Together these used 2.8 vCPU-hours."]}}